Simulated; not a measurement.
{"formula": "Mn2Pt9Sb", "space_group": "P4/mmm", "property": "Mössbauer parameters", "of": {"nucleus": "121Sb"}, "method": {"name": "r²SCAN", "program": "dft", "known_error": "In our tests its isomer shifts missed 16 measured ones by 0.5 mm/s on average, and its quadrupole couplings missed 83 measured ones of various elements, three of them Sb's, by 10% in the median."}, "notes": ["The parameters are for atoms at rest. Velocities are for the γ ray of 37.13 keV. The coupling is eQVzz, for the ground level's tabulated quadrupole moment Q of −543 mb (Stone, IAEA, INDC(NDS)-0833, 2021).", "The hyperfine field rests on the calculated magnetic order, leaves out its orbital and dipolar parts, and isn't given as a value. At Sb in Pd₂MnSb it was 15% too large (Phys. Rev. C 13, OSTI 7362589).", "The isomer shift is against InSb, from the density at the nucleus by a straight line that is fitted to the measured shifts of 16 sites. In our tests that line put InSb itself at +0.47 mm/s, and not at zero. How well it ranks similar crystals hasn't been tested.", "Spin–orbit coupling is left out, which can move the gradients at and beside Pt and Sb. In our tests it moved some heavy elements' by next to nothing, and Bi's in Bi₂Se₃ by over half.", "The gradients are those of the magnetic state, whose order, uneven filling of the orbitals or slight distortion can give a site a gradient or an asymmetry that the structure's symmetry forbids.", "The remaining notes are on the crystal's structure and ground state.", "r²SCAN can give a metal moments that are too large, or that the real one lacks, and can choose the wrong order."], "values": {"sites": {"Sb": {"isomer_shift_mm_per_s": 0.1, "quadrupole_coupling_mm_per_s": -2.05, "Vzz_1e21_V_per_m2": 4.68, "asymmetry": 0, "Vzz_axis": "along c", "contact_hyperfine_field_T": null}}}, "structure": {"cell": {"a": 3.946, "c": 11.966}, "sites": [["Mn", "2g", 0, 0, 0.3399], ["Pt", "1c", 0.5, 0.5, 0], ["Pt", "2e", 0, 0.5, 0.5], ["Pt", "2h", 0.5, 0.5, 0.3375], ["Pt", "4i", 0, 0.5, 0.176], ["Sb", "1a", 0, 0, 0]], "relaxed_in": "r²SCAN", "starting_structure": "a calculated one from the Alexandria database"}, "ground_state": {"method": "r²SCAN", "program": "dft", "energy_above_hull_meV_per_atom": 32, "magnetic_order": "antiferromagnetic"}, "notes_on_the_results": {"notes": ["At Sb the calculation gives a contact hyperfine field of zero.", "By Löwdin's projections, Sb's valence shell holds 1.70 s and 3.12 p electrons, of which the p orbital along the axis of Vzz holds 1.03 electrons, and the two across it 1.04 each on average. These counts move charge from anions to cations, so they compare only between sites with like neighbours, and to about 0.03 electron. In our tests an imbalance of under 0.2 electron followed the gradient poorly. In a few test crystals an s electron was worth about −19 mm/s of shift, and a p electron +1."]}, "run_times": {"this_property": ["r²SCAN single point with electric field gradients, 2 runs (24 atoms, spin-polarised): 27 s (324 k-points) and 99 s (512 k-points) on 16 vCPUs.", "r²SCAN single point (24 atoms, 324 k-points, spin-polarised): 2.1 min on 16 vCPUs (Intel Xeon).", "Together these used 67 vCPU-minutes."]}}